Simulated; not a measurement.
{"formula": "Rb2LiSn4", "space_group": "P-1", "property": "Bader charges", "method": {"name": "r²SCAN, with Bader's analysis of the density", "program": "our DFT code", "known_error": "In our tests on over 100 crystals, our DFT code's and VASP's mean charges of an element differed by 0.01 e in the median, and by about 0.3 e at most, in perchlorates, where our DFT code's match a calculation with all the electrons."}, "notes": ["Sites are numbered by element in the order of the structure's list, and are given only where an element's atoms differ by 0.05 e or more.", "A Bader charge is not an oxidation state: in a salt it's usually smaller, and in an alloy it also counts how the atoms share the space.", "Our own script averages the atoms' charges, and gives any maximum of the density on a bond between two like atoms of a non-metal or metalloid to those atoms.", "The values leave out spin–orbit coupling.", "The remaining notes are on the crystal's structure and ground state.", "The gap in r²SCAN is typically 20 to 30% too narrow, by our tests."], "values": {"mean_charges_e": {"Rb": 0.75, "Li": 0.86, "Sn": -0.59}, "charges_of_unlike_sites_e": {"Sn1": -0.6, "Sn2": -0.57, "Sn3": -0.62, "Sn4": -0.57, "Sn5": -0.61, "Sn6": -0.58, "Sn7": -0.57, "Sn8": -0.64, "Sn9": -0.58, "Sn10": -0.6, "Sn11": -0.52, "Sn12": -0.64, "Sn13": -0.56, "Sn14": -0.64, "Sn15": -0.64, "Sn16": -0.53}, "mean_basin_volumes_Å3": {"Rb": 33.6, "Li": 4.5, "Sn": 45.7}}, "structure": {"cell": {"a": 9.764, "b": 14.889, "c": 15.037, "alpha": 97.36, "beta": 103.61, "gamma": 102.45}, "sites": [["Rb", "2i", 0.0064, 0.1312, 0.3707], ["Rb", "2i", 0.0374, 0.3968, 0.1266], ["Rb", "2i", 0.1036, 0.9084, 0.9346], ["Rb", "2i", 0.1608, 0.4665, 0.4381], ["Rb", "2i", 0.3409, 0.04, 0.5652], ["Rb", "2i", 0.3963, 0.5944, 0.0621], ["Rb", "2i", 0.468, 0.3503, 0.6154], ["Rb", "2i", 0.4868, 0.8839, 0.1139], ["Li", "2i", 0.2041, 0.2481, 0.9544], ["Li", "2i", 0.2053, 0.7525, 0.4537], ["Li", "2i", 0.291, 0.5441, 0.749], ["Li", "2i", 0.2981, 0.047, 0.249], ["Sn", "2i", 0.0065, 0.0977, 0.8056], ["Sn", "2i", 0.0027, 0.8655, 0.3858], ["Sn", "2i", 0.0925, 0.3486, 0.6467], ["Sn", "2i", 0.1032, 0.7425, 0.1123], ["Sn", "2i", 0.1492, 0.399, 0.8556], ["Sn", "2i", 0.1558, 0.6391, 0.2683], ["Sn", "2i", 0.2428, 0.2335, 0.2407], ["Sn", "2i", 0.2491, 0.6894, 0.6395], ["Sn", "2i", 0.2545, 0.24, 0.7701], ["Sn", "2i", 0.258, 0.852, 0.3044], ["Sn", "2i", 0.3266, 0.7367, 0.8524], ["Sn", "2i", 0.3685, 0.1393, 0.0994], ["Sn", "2i", 0.389, 0.8854, 0.7426], ["Sn", "2i", 0.4186, 0.3506, 0.1398], ["Sn", "2i", 0.4777, 0.2, 0.3985], ["Sn", "2i", 0.4883, 0.3916, 0.3535]], "relaxed_in": "r²SCAN", "starting_structure": "a calculated one from the Materials Project"}, "ground_state": {"method": "r²SCAN", "program": "our DFT code", "energy_above_hull_meV_per_atom": 0, "magnetic_order": "none"}, "run_times": {"this_property": ["Our DFT code, r²SCAN single point with Bader charges (56 atoms, 24 k-points): 2.2 min on 16 vCPUs (Intel Xeon)."]}}